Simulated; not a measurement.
{"material": "amorphous SiO₂/largely crystalline HfO₂ with an oxide layer of 75% Ge and 25% B", "family": "dipole layers between amorphous silica and largely crystalline hafnia", "design": {"dopant": "Ge", "codopant": "B", "share": 25}, "added_cations_1e14_per_cm2": {"B": 1.81, "Ge": 5.44}, "method": "Learned potentials made this structure. NEP89 quenched the two films, and PET-MAD relaxed them, and then, with every mass set to 25 u, melted the middle of the stack at 5000 K, held it at 3200 K for 4.5 ps, cooled it to 1400 K in 9 ps and then to 100 K, and relaxed it. r²SCAN at 500 eV (PAW, Γ point, dipole correction) then relaxed it for up to 12 steps, towards 0.12 eV/Å. Atoms tagged 0 stayed where the potentials put them, and those tagged 2 moved as one body. The undoped stacks' and crystalline oxides' values were calculated beforehand in the DFT code, with the same PAW files. A threshold shift is the vacuum step of a blank, which is the same stack with a layer of HfO₂, less this stack's.", "check_against_measurements": "This method missed its check: for six elements, differences between mean shifts were 0.32 V off, where 0.25 was allowed and predicting no change gives 0.44. That supports a large change's direction, and not its size. The other quantities are unchecked. No measured shift was compared for B. No measured shift was compared for Ge.", "limits": "There is no silicon channel, gate metal or fixed charge, and the layer was put at the interface by hand. The potentials have no explicit long-range electrostatics. PET-MAD's energies favour large dipoles more than r²SCAN's do, so it probably exaggerates differences between layers. The slab's free faces can set its gap. The melt's height is fixed by an assumed volume for each oxide, which the added thickness mostly repeats.", "note": "This is one small glass. Its step scatters from glass to glass by 0.6 to 1.2 V, depending on the layer, so only the mean of many is a prediction. A state's shares are as the DFT code divides it among the atoms, and another division would give other shares.", "zero_of_the_shifts": "The blank only adds HfO₂ to HfO₂, which should shift nothing, yet its vacuum step lies 0.26 ± 0.05 V from that of the stack with no layer, for an unknown cause. So the zero of these shifts is unsure by about that much, and those from the blank were mostly more negative than the measured ones. This layer's mean shift is negative from the blank and positive from the stack with no layer, so the calculation doesn't show which way it moves a threshold.", "threshold_shift_of_all_cells_V": {"mean": -0.161, "standard_error": 0.087, "cells": 124, "mean_from_the_stack_with_no_layer": 0.099}, "r2SCAN": {"vacuum_step_hafnia_less_silica_eV": -1.153, "slab_gap_eV": 3.76, "highest_filled_state_shares": {"O": 0.95, "Si": 0.0, "Hf": 0.05, "Ge": 0.0, "B": 0.0}, "lowest_empty_state_shares": {"O": 0.57, "Si": 0.01, "Hf": 0.15, "Ge": 0.26, "B": 0.01}, "threshold_shift_V": 0.126, "largest_force_left_eV_per_angstrom": 0.09, "dopants": {"B": {"effective_coordination_number": 2.96, "oxygen_bond_angstrom": 1.382, "share_of_its_oxygens_on_Si": 0.0, "share_of_its_oxygens_on_Hf": 0.83}, "Ge": {"effective_coordination_number": 4.01, "oxygen_bond_angstrom": 1.759, "share_of_its_oxygens_on_Si": 0.24, "share_of_its_oxygens_on_Hf": 0.67}}, "Si_O_Si_bridges": 45, "oxygens_on_one_Si": 6, "O_O_bonds": 0}, "structure_from_the_learned_potentials": {"cell_angstrom": [10.5, 10.5, 29.0], "elements": "O Si O Si O O O O O O Si O Si O O O O Si O Si O O O Si O O Si O O O O Si Si Si O O Si O Si O O O O O O O Si Si Si O Si O Si Si O Si O O O O Si O Si Si O O O O O O Si O O Hf O O O O O O O Hf O O Hf O O Hf Hf Hf Hf O O O O O Hf O O O O O Hf O Hf Hf Hf O Hf O Hf Hf O O O Hf O Hf Hf O O O O Hf O O O O O O Hf O O Hf O O Hf O O Hf Hf O O O O O O O O O Ge O O O Ge Ge Ge O O Ge B O O O Ge B O", "tags": "10001100010110110101101110011001111100011100111000100111100001000000010011211212221112221112221121211221212112211211211221221222211222112112221111111111111111111111111", "positions_angstrom": [[1.412, 3.902, 9.738], [8.499, 0.38, 6.506], [6.005, 5.307, 8.098], [9.253, 5.872, 7.041], [6.466, 2.112, 12.124], [6.875, 3.722, 10.094], [2.183, 1.842, 8.287], [8.112, 10.235, 7.949], [0.698, 2.908, 6.367], [5.87, 9.095, 9.441], [9.8, 2.844, 7.214], [9.069, 5.737, 10.801], [1.038, 2.369, 9.296], [5.594, 0.103, 7.48], [2.772, 5.529, 11.34], [8.956, 1.606, 11.506], [1.512, 9.627, 7.956], [8.084, 8.554, 12.152], [10.091, 1.973, 8.55], [9.268, 7.084, 9.933], [4.354, 4.243, 9.755], [7.318, 10.379, 5.494], [6.911, 0.889, 9.893], [4.35, 5.341, 10.966], [7.509, 10.075, 12.188], [7.854, 5.862, 6.209], [1.434, 7.113, 6.192], [1.034, 1.686, 10.721], [3.136, 8.504, 9.819], [1.994, 0.681, 5.926], [9.397, 4.352, 7.58], [0.395, 8.586, 11.745], [10.456, 1.062, 11.726], [1.748, 4.242, 11.318], [4.059, 4.679, 15.965], [3.096, 0.631, 12.352], [5.011, 2.874, 6.291], [5.503, 6.865, 5.991], [4.252, 7.87, 5.999], [8.154, 8.104, 10.578], [1.819, 8.526, 12.496], [0.55, 1.381, 13.213], [9.069, 6.907, 8.305], [4.816, 9.271, 5.283], [0.249, 7.64, 10.408], [4.98, 6.749, 10.469], [6.66, 3.689, 11.727], [2.5, 8.381, 8.347], [2.096, 2.129, 6.682], [8.59, 2.023, 6.484], [4.715, 8.35, 10.31], [5.71, 4.23, 5.71], [5.738, 3.947, 8.975], [9.363, 5.017, 12.231], [8.021, 4.139, 12.46], [7.44, 1.006, 11.423], [0.3, 4.297, 12.03], [1.685, 7.072, 7.812], [0.053, 6.23, 6.073], [9.991, 10.393, 6.2], [1.025, 9.971, 6.426], [5.386, 4.665, 12.07], [6.66, 10.376, 8.662], [6.28, 5.552, 6.498], [3.852, 8.416, 7.466], [5.303, 1.534, 5.409], [3.381, 3.003, 6.257], [5.571, 2.79, 7.836], [1.128, 8.597, 5.597], [1.56, 1.502, 17.146], [5.718, 0.02, 5.857], [2.946, 6.941, 5.506], [3.035, 6.732, 17.441], [9.788, 6.315, 19.468], [6.25, 9.257, 21.897], [7.408, 10.248, 17.658], [3.817, 9.543, 14.431], [6.248, 4.01, 21.898], [0.016, 10.048, 11.224], [8.001, 3.684, 23.709], [8.0, 8.936, 23.71], [4.498, 5.125, 22.192], [4.554, 9.613, 17.569], [9.604, 3.395, 15.756], [8.833, 1.769, 19.607], [9.749, 9.258, 21.894], [1.007, 1.242, 23.657], [7.999, 10.373, 22.184], [3.41, 2.731, 16.668], [2.171, 2.021, 19.705], [9.584, 5.257, 15.542], [9.752, 1.284, 21.703], [4.501, 1.242, 23.656], [2.746, 4.012, 21.899], [6.561, 3.93, 15.466], [1.565, 0.178, 19.8], [4.501, 10.372, 22.185], [4.494, 10.419, 20.057], [0.997, 3.682, 23.717], [2.24, 3.767, 18.041], [1.596, 7.857, 19.457], [6.25, 6.535, 21.707], [2.749, 7.788, 23.288], [9.384, 8.054, 18.531], [2.749, 2.535, 23.284], [5.548, 0.748, 18.531], [9.75, 2.538, 23.285], [9.604, 8.318, 12.73], [3.0, 9.252, 19.119], [0.995, 8.935, 23.711], [0.999, 5.123, 22.191], [0.265, 3.273, 17.447], [8.418, 10.357, 20.041], [2.752, 1.288, 21.697], [7.996, 5.594, 20.014], [2.741, 6.206, 19.478], [4.495, 3.682, 23.712], [5.992, 6.432, 19.598], [3.635, 8.541, 16.056], [9.752, 4.007, 21.898], [7.992, 1.245, 23.654], [4.203, 7.656, 19.609], [1.006, 6.495, 23.661], [0.998, 10.374, 22.184], [9.321, 1.668, 17.707], [2.754, 6.538, 21.704], [2.748, 9.263, 21.902], [9.749, 6.534, 21.707], [8.001, 6.494, 23.662], [9.871, 5.169, 17.772], [8.596, 0.374, 16.138], [6.248, 1.285, 21.698], [4.501, 8.932, 23.71], [6.25, 7.786, 23.289], [0.97, 5.331, 20.093], [2.853, 2.157, 14.864], [9.75, 7.79, 23.286], [4.429, 5.157, 20.101], [6.682, 8.25, 19.314], [6.247, 2.537, 23.282], [8.001, 5.124, 22.189], [4.5, 6.492, 23.666], [6.026, 5.592, 17.817], [6.961, 2.053, 19.169], [0.26, 2.716, 19.478], [2.671, 7.13, 14.934], [7.365, 1.705, 15.406], [2.09, 9.633, 17.051], [3.811, 1.832, 18.524], [1.158, 4.869, 15.846], [5.9, 5.446, 16.132], [7.93, 9.151, 15.296], [7.116, 7.629, 13.099], [7.697, 6.232, 15.661], [2.621, 5.788, 15.996], [8.06, 9.096, 18.851], [7.107, 7.715, 14.847], [2.616, 3.255, 12.274], [0.061, 10.464, 16.074], [2.271, 1.869, 13.256], [1.214, 0.18, 16.737], [4.659, 8.942, 11.825], [5.461, 7.206, 15.5], [9.584, 5.759, 13.65], [3.296, 9.463, 12.765], [6.447, 2.601, 15.833], [5.399, 2.146, 16.648]]}, "structure_after_r2SCAN": {"cell_angstrom": [10.5, 10.5, 29.0], "elements": "O Si O Si O O O O O O Si O Si O O O O Si O Si O O O Si O O Si O O O O Si Si Si O O Si O Si O O O O O O O Si Si Si O Si O Si Si O Si O O O O Si O Si Si O O O O O O Si O O Hf O O O O O O O Hf O O Hf O O Hf Hf Hf Hf O O O O O Hf O O O O O Hf O Hf Hf Hf O Hf O Hf Hf O O O Hf O Hf Hf O O O O Hf O O O O O O Hf O O Hf O O Hf O O Hf Hf O O O O O O O O O Ge O O O Ge Ge Ge O O Ge B O O O Ge B O", "tags": "10001100010110110101101110011001111100011100111000100111100001000000010011211212221112221112221121211221212112211211211221221222211222112112221111111111111111111111111", "positions_angstrom": [[1.395, 3.891, 9.735], [8.499, 0.38, 6.506], [6.005, 5.307, 8.098], [9.253, 5.872, 7.041], [6.406, 2.09, 12.121], [6.856, 3.706, 10.104], [2.183, 1.842, 8.287], [8.112, 10.235, 7.949], [0.698, 2.908, 6.367], [5.862, 9.085, 9.428], [9.8, 2.844, 7.214], [8.961, 5.704, 10.776], [1.034, 2.361, 9.292], [5.594, 0.103, 7.48], [2.76, 5.515, 11.343], [8.888, 1.571, 11.481], [1.512, 9.627, 7.956], [7.986, 8.514, 12.111], [10.091, 1.973, 8.55], [9.211, 7.054, 9.928], [4.342, 4.238, 9.739], [7.318, 10.379, 5.494], [6.862, 0.89, 9.888], [4.331, 5.33, 10.953], [7.413, 10.04, 12.178], [7.854, 5.862, 6.209], [1.434, 7.113, 6.192], [0.99, 1.651, 10.701], [3.128, 8.495, 9.817], [1.994, 0.681, 5.926], [9.397, 4.352, 7.58], [0.294, 8.57, 11.717], [10.378, 1.001, 11.653], [1.71, 4.252, 11.314], [3.735, 4.468, 15.831], [3.081, 0.595, 12.236], [5.011, 2.874, 6.291], [5.503, 6.865, 5.991], [4.252, 7.87, 5.999], [8.107, 8.1, 10.531], [1.723, 8.541, 12.444], [0.483, 1.271, 13.139], [9.069, 6.907, 8.305], [4.816, 9.271, 5.283], [0.191, 7.566, 10.427], [4.968, 6.727, 10.438], [6.621, 3.664, 11.734], [2.5, 8.381, 8.347], [2.096, 2.129, 6.682], [8.59, 2.023, 6.484], [4.712, 8.328, 10.289], [5.71, 4.23, 5.71], [5.738, 3.947, 8.975], [9.301, 5.015, 12.21], [7.987, 4.094, 12.467], [7.371, 0.98, 11.424], [0.253, 4.329, 11.999], [1.685, 7.072, 7.812], [0.053, 6.23, 6.073], [9.991, 10.393, 6.2], [1.025, 9.971, 6.426], [5.354, 4.652, 12.067], [6.66, 10.376, 8.662], [6.28, 5.552, 6.498], [3.852, 8.416, 7.466], [5.303, 1.534, 5.409], [3.381, 3.003, 6.257], [5.571, 2.79, 7.836], [1.128, 8.597, 5.597], [1.222, 1.274, 16.943], [5.718, 0.02, 5.857], [2.946, 6.941, 5.506], [2.644, 6.502, 17.265], [9.383, 6.041, 19.301], [5.818, 8.95, 21.716], [7.023, 9.987, 17.474], [3.637, 9.401, 14.356], [5.815, 3.703, 21.717], [-0.084, 10.002, 11.108], [7.568, 3.377, 23.528], [7.567, 8.628, 23.529], [4.065, 4.818, 22.011], [4.21, 9.318, 17.431], [9.279, 3.145, 15.583], [8.465, 1.464, 19.45], [9.316, 8.951, 21.712], [0.574, 0.935, 23.476], [7.566, 10.066, 22.002], [3.108, 2.531, 16.586], [1.8, 1.733, 19.559], [9.279, 5.013, 15.446], [9.319, 0.977, 21.521], [4.068, 0.935, 23.475], [2.314, 3.704, 21.718], [6.183, 3.652, 15.274], [1.163, -0.107, 19.603], [4.068, 10.065, 22.003], [4.061, 10.12, 19.891], [0.565, 3.375, 23.536], [1.884, 3.511, 17.966], [1.163, 7.546, 19.264], [5.817, 6.227, 21.526], [2.316, 7.481, 23.107], [8.963, 7.752, 18.325], [2.316, 2.228, 23.103], [5.175, 0.458, 18.403], [9.317, 2.231, 23.104], [9.504, 8.335, 12.711], [2.58, 8.94, 18.942], [0.562, 8.628, 23.53], [0.566, 4.816, 22.01], [-0.083, 2.981, 17.291], [8.029, 10.049, 19.849], [2.319, 0.981, 21.515], [7.588, 5.314, 19.83], [2.319, 5.888, 19.284], [4.062, 3.375, 23.531], [5.578, 6.151, 19.417], [3.32, 8.314, 15.891], [9.32, 3.7, 21.717], [7.56, 0.938, 23.473], [3.781, 7.349, 19.442], [0.573, 6.188, 23.479], [0.565, 10.067, 22.002], [8.95, 1.401, 17.539], [2.321, 6.231, 21.523], [2.315, 8.956, 21.721], [9.316, 6.227, 21.526], [7.568, 6.187, 23.481], [9.518, 4.901, 17.598], [8.239, 0.134, 15.973], [5.815, 0.978, 21.517], [4.068, 8.625, 23.529], [5.818, 7.479, 23.108], [0.545, 5.033, 19.923], [2.695, 1.958, 14.773], [9.317, 7.483, 23.105], [4.016, 4.856, 19.908], [6.273, 7.98, 19.156], [5.815, 2.23, 23.101], [7.568, 4.817, 22.008], [4.067, 6.184, 23.485], [5.684, 5.376, 17.61], [6.603, 1.76, 19.032], [-0.111, 2.416, 19.32], [2.374, 6.906, 14.736], [6.981, 1.427, 15.233], [1.748, 9.402, 16.847], [3.448, 1.554, 18.398], [0.864, 4.591, 15.717], [5.56, 5.187, 15.924], [7.618, 8.873, 15.183], [6.994, 7.498, 12.928], [7.37, 5.932, 15.446], [2.291, 5.567, 15.8], [7.649, 8.804, 18.643], [6.823, 7.448, 14.67], [2.545, 3.23, 12.26], [-0.285, 10.236, 15.881], [2.187, 1.783, 13.142], [0.871, -0.049, 16.531], [4.631, 8.895, 11.811], [5.157, 6.942, 15.258], [9.485, 5.765, 13.623], [3.224, 9.428, 12.671], [6.084, 2.336, 15.683], [5.082, 1.91, 16.567]]}, "run_times": ["melt and quench of 2 cells with the learned potential PET-MAD, 64 runs (167 atoms): 2,628 to 5,734 s each on 4 vCPUs (AMD EPYC, Intel Xeon).", "r²SCAN relaxation, 127 runs (167 atoms): 89 to 947 s each on 16 vCPUs (AMD EPYC, Intel Xeon).", "HSE06 single point, 4 runs (167 atoms): 550 to 1,149 s each on 16 vCPUs (AMD EPYC, Intel Xeon)."]}